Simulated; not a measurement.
{"formula": "Sc2MnNi9", "space_group": "P4/mmm", "property": "electric field gradients and quadrupole couplings", "method": {"name": "r²SCAN", "program": "our DFT code", "known_error": "In our tests on 74 crystals, none a known magnet or with a U, 83 quadrupole couplings lay typically 10% from the measured ones, but small ones can be far off, and in four salts with nearly degenerate d orbitals Fe's Mössbauer splittings were mostly 1.6 to 3 times too large."}, "notes": ["The gradients are for atoms at rest. Vzz is the tensor's principal value of largest size. A coupling is the size of eQVzz/h, for the isotope's tabulated quadrupole moment Q (Stone, IAEA, INDC(NDS)-0833, 2021). A site's number counts its element's sites in the structure's order.", "The gradient at Ni1, Ni2, Ni3 and Ni4 is less sure than the known error says. In our repeats of gradients over 0.3 × 10²¹ V/m² that passed our other checks, our DFT code's and VASP's sizes differed by over a quarter at 17 of 48 sites of Ni and 12 of 44 of Ir, against 4% of all others.", "The gradients are those of the magnetic state, whose order, uneven filling of the orbitals or slight distortion can give a site a gradient or an asymmetry that the structure's symmetry forbids. Where it makes a site's atoms differ, the largest is given. An NQR line leaves out the hyperfine field of that order, which would split it.", "The remaining notes are on the crystal's structure and ground state.", "r²SCAN can give a metal moments that are too large, or that the real one lacks, and can choose the wrong order."], "caution": "Some of these results are doubtful; see the notes after them.", "values": {"sites": {"Sc": {"Vzz_1e21_V_per_m2": 0.01}, "Mn": {"Vzz_1e21_V_per_m2": -0.41, "asymmetry": 0.0, "isotope": "55Mn", "quadrupole_coupling_size_MHz": 3.31, "highest_NQR_line_MHz": 0.992}, "Ni1": {"Vzz_1e21_V_per_m2": 1.42, "asymmetry": 0.0, "isotope": "61Ni", "quadrupole_coupling_size_MHz": 5.54, "highest_NQR_line_MHz": 2.77}, "Ni2": {"Vzz_1e21_V_per_m2": -1.66, "asymmetry": 0.78, "isotope": "61Ni", "quadrupole_coupling_size_MHz": 6.5, "highest_NQR_line_MHz": 3.57}, "Ni3": {"Vzz_1e21_V_per_m2": -2.14, "asymmetry": 0.0, "isotope": "61Ni", "quadrupole_coupling_size_MHz": 8.39, "highest_NQR_line_MHz": 4.19}, "Ni4": {"Vzz_1e21_V_per_m2": 0.38, "asymmetry": 0.07, "isotope": "61Ni", "quadrupole_coupling_size_MHz": 1.5, "highest_NQR_line_MHz": 0.749}}}, "structure": {"cell": {"a": 3.638, "c": 10.887}, "sites": [["Sc", "2g", 0, 0, 0.3298], ["Mn", "1a", 0, 0, 0], ["Ni", "1c", 0.5, 0.5, 0], ["Ni", "2e", 0, 0.5, 0.5], ["Ni", "2h", 0.5, 0.5, 0.3304], ["Ni", "4i", 0, 0.5, 0.1578]], "relaxed_in": "r²SCAN", "starting_structure": "a calculated one from the Alexandria database"}, "ground_state": {"method": "r²SCAN", "program": "our DFT code", "energy_above_hull_meV_per_atom": 42, "magnetic_order": "ferromagnetic"}, "notes_on_the_results": {"notes": ["At Sc, a coarser mesh of k-points changes the gradient by 189%.", "At Mn, Ni1, Ni2, Ni3 and Ni4, a coarser mesh of k-points may change the gradient by up to a quarter, or by 0.04 × 10²¹ V/m² where it is small.", "At Sc the asymmetry comes out as 0.00, with Vzz along c, and 45Sc's coupling and highest NQR line as 0.072 and 0.015 MHz. Only Vzz is given as a value, and it shows only that the gradient is near zero, since in a metal so small a one may be mostly the k-mesh's noise."]}, "run_times": {"this_property": ["Our DFT code, r²SCAN single point with electric field gradients, 2 runs (12 atoms, spin-polarised): 61 s (1,296 k-points) and 63 s (588 k-points) on 16 vCPUs."]}}